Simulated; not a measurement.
{"fragment": "Al(CH3)2Cl2", "formula": "AlC2H6Cl2", "face": "Al₃Ti(110)", "about": "Part of a network of reactions for the thermal atomic layer deposition of Al3Ti on itself. The slab was cut from the crystal at rev-vdW-DF2's lattice (a = 3.833, c = 8.610 Å), and is 8.1 Å thick, with its lowest 57% of atoms held and Al outermost. In rev-vdW-DF2 it had the lowest surface energy of 23 endings of 9 low-index faces that aren't polar, each in its smallest cell, at chemical potentials midway between those of the film's equilibria with its two neighbouring solids. In rev-vdW-DF2's tests of this slab with Cl, CO and an adatom, a finer k-mesh than the energies' moved an energy of adsorption by up to 0.03 eV (1.9%), a wider cell (where the site was the same) by 0.007 eV (0.5%), and more held layers by 0.07 eV (4.5%), where the percentages are of those energies' mean size.", "method": "Plane-wave PAW DFT. rev-vdW-DF2 made the structures and vibrations, from starts that learned potentials proposed, and r²SCAN+rVV10, optB88-vdW and RPBE are single points on those structures. optB88-vdW is close kin to rev-vdW-DF2, so their agreement shows little, and RPBE has no dispersion, so it binds large fragments too weakly. A star marks what is adsorbed. Each fragment is alone in its cell on a clean face, where a film that grows is crowded and rough. Energies are electronic, with no zero-point energy unless they say so. The slab is Al66Ti18, with its lowest 48 atoms held, in a cell of 1.40 nm² by 27.5 Å, with a dipole correction. Its k-mesh is 2×2 shifted for structures and 3×3 shifted for energies, which are extrapolated from a Gaussian smearing of 0.2 eV. Each energy had a search for lower electronic states. rev-vdW-DF2's also tested for a magnet, and the other methods have spin only where it found one. Free molecules and solids were relaxed in rev-vdW-DF2 too, in cells and meshes of their own, and each method has one cutoff for them and the slab. Atoms count as bonded within 1.22 times the sum of their covalent radii plus 0.1 Å, and hollows of different stacking aren't told apart. Wavenumbers are with the slab held still, so by the reduced mass the stretch of a bond to one of its atoms is too low, by up to about half where that atom is much the lighter.", "search": "The learned potential PET-MAD relaxed 112 starts, which were made by docking it at random sites. It then tried 96 changes to the lowest. Another learned potential relaxed 144 more starts. DFT relaxed 5 of the proposed structures.", "known_errors": ["Against 9 binding energies of H, O and small molecules on Ru, Rh and Ir, derived from measurements, the mean absolute error was 0.33 eV (29% of the mean size) in rev-vdW-DF2, 0.49 (43%) in r²SCAN+rVV10, 0.33 (29%) in optB88-vdW and 0.29 (25%) in RPBE. In rev-vdW-DF2, all of them were too strong. RPBE's error is mostly that of NH₃ and two alkanes, which it binds too weakly or not at all. In rev-vdW-DF2, 7 differences between them of over 0.2 eV (0.61 on average) were 25% off, and 100% had the right sign. So rev-vdW-DF2 missed our pass mark (0.2 eV and 25%, with differences under 50% off and 85% right in sign). Trends between faces are barely tested. No measured case had a halogen, a precursor or a large ligand, or was on Mo or a compound.", "In all 26 whole reactions that were checked against tabulated enthalpies (of metal halides, carbonyls and RuO₄), all four methods put the way from the gaseous precursor to the film too far uphill, by a mean 1.6 to 1.9 eV a molecule (47% to 57% of the mean size). Their spread doesn't show this error, and how it's shared among the steps is unknown.", "A random 75 early fragments were searched again, about three times as hard and from another seed. In rev-vdW-DF2 that found a state over 0.1 eV lower (3% of a mean formation energy) in 6 of them, by at most 0.8 eV. The larger ones among them had had about 50 to 65 starts on PET-MAD, where later ones have 112."], "first_starts_that_became_something_else_on_PET-MAD": {"Al(CH3)2Cl* + Cl*": 40, "Al(CH3)Cl* + CH3* + Cl*": 4, "Al(CH3)2* + 2 Cl*": 1}, "formation_energy_eV": {"reaction": "Al(solid) + 2 CH4(g) + 2 HCl(g) → Al(CH3)2Cl2* + 2 H2(g)", "rev-vdW-DF2": -2.46, "r²SCAN+rVV10": -2.46, "optB88-vdW": -2.85, "RPBE": -1.44, "range": "1.41 eV, 61% of their mean size (0.39 eV without RPBE)", "signs": "agree"}, "in_rev-vdW-DF2": {"bonded": "Cl to 1 Al (×2)", "bonds_to_the_slab_Å": {"Cl10–Al(s)": [2.42], "Cl11–Al(s)": [2.42]}, "own_bonds_Å": {"Al1–C2": 1.95, "Al1–C6": 1.95, "Al1–Cl10": 2.31, "Al1–Cl11": 2.31}, "bader_charge_e": -0.94, "bader_charges_e": {"Al1": 2.3, "C2": -0.72, "C6": -0.71, "Cl10": -0.88, "Cl11": -0.88}, "work_function_eV": {"clean": 4.3, "with_it": 4.53}, "largest_move_of_a_slab_atom_Å": 0.13, "wavenumbers_cm-1": "21 31 44 50 86 99 102 114 129 140 168 189 192 304 313 564 599 615 679 700 712 1174 1189 1396 1397 1404 1408 2916 2935 2984 2996 3003 3014", "poses_and_their_eV_above_it_on_the_structures_mesh": [["Cl to 1 Al (×2)", 0.0], ["Al to 4 Al and 1 Ti; Cl to 2 Al (×2)", 0.34]], "structure_Å": "Al1 0.00 0.00 3.76; C2 0.01 1.94 3.52; H3 0.90 2.40 3.97; H4 -0.88 2.41 3.98; H5 0.00 2.20 2.45; C6 0.00 -0.96 5.46; H7 -0.89 -0.70 6.07; H8 -0.01 -2.05 5.32; H9 0.88 -0.71 6.06; Cl10 -1.73 -0.88 2.51; Cl11 1.72 -0.89 2.51; Al(s) -1.38 -0.76 0.12; Al(s) 1.37 -0.76 0.12"}, "run_times": ["a search for a fragment's poses with the learned potential PET-MAD (95 atoms): 840 s on 16 vCPUs (Intel Xeon).", "relaxations with a learned potential, and not DFT (95 atoms): 26 s on one shared H100.", "rev-vdW-DF2 relaxation of a slab, 6 runs (84 to 95 atoms): 22 to 438 s each on 16 vCPUs (AMD EPYC, Intel Xeon).", "rev-vdW-DF2 single point on a slab, with a search for lower electronic states, 3 runs (84 to 95 atoms): 15 to 351 s each on 16 vCPUs (AMD EPYC, Intel Xeon).", "r²SCAN+rVV10 single point on a slab, with a search for lower electronic states, 2 runs (84 to 95 atoms): 85 to 127 s each on 16 vCPUs (AMD EPYC).", "optB88-vdW single point on a slab, with a search for lower electronic states, 2 runs (84 to 95 atoms): 29 to 259 s each on 16 vCPUs (AMD EPYC, Intel Xeon).", "RPBE single point on a slab, with a search for lower electronic states, 2 runs (84 to 95 atoms): 21 to 91 s each on 16 vCPUs (AMD EPYC).", "rev-vdW-DF2 force constants of an adsorbate by finite differences in the DFT code, 2 runs (95 atoms): 373 to 514 s each on 16 vCPUs (AMD EPYC)."]}